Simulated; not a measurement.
{"formula": "Pu2NI3", "space_group": "C2/m", "property": "magnetic ground state among collinear orders", "method": {"name": "r²SCAN+rVV10", "program": "dft", "known_error": "On compounds of Ce, Yb and the actinides in our tests, it told rightly whether a magnet has a net moment or is an antiferromagnet in 29 of 41, and gave moments to 30 of 43 that have no magnetic order."}, "notes": ["The moments are spins alone, and a site's is that within a sphere whose radius is about 0.4 of its atom's shortest bond.", "A label such as Pu1 counts that element's sites, in the structure's order.", "The values with spin–orbit coupling rest on a further run, with no atom moved and the spins started along c. All the others leave it out. A small change in an actinide's spin doesn't show that the coupling matters little.", "A partly filled 5f shell has several states in r²SCAN, and a calculation can end in one that is up to 0.1 eV per atom above the lowest, with another gap and another ranking of the magnetic orders.", "The moments on plutonium are the spins alone, without the orbital moment, which opposes the spin and is usually as large or larger. The real moments on plutonium, and their order, may be quite different, or they may vanish. With five 5f electrons plutonium's real moment is about 1 μB at most, and with six it is zero, so a larger spin here doesn't mean a larger real moment.", "r²SCAN puts the filled 5f levels of plutonium too high and the empty ones too low, so the real gap may be much wider than r²SCAN's, as it was by 1.5 to 2 eV in our tests of three dioxides.", "The ground state's two gaps alone don't show whether spin–orbit coupling has inverted the bands.", "With spin–orbit coupling a gap in r²SCAN+rVV10 is usually too narrow, unless the bands are inverted, so it needn't be nearer the real one than the gap without."], "caution": "Some of these results are doubtful; see the notes after them.", "structure": {"cell": {"a": 18.662, "b": 4.027, "c": 11.816, "beta": 121.98}, "sites": [["Pu", "4i", 0.074, 0, 0.456], ["Pu", "4i", 0.3741, 0, 0.2283], ["N", "4i", 0.0691, 0, 0.6448], ["I", "4i", 0.1633, 0, 0.0128], ["I", "4i", 0.276, 0, 0.3816], ["I", "4i", 0.4529, 0, 0.7702]], "relaxed_in": "r²SCAN+rVV10", "starting_structure": "a calculated one from the Alexandria database"}, "values": {"magnetic_order": "ferromagnetic", "kind_of_order_is_decided_in_this_method": false, "net_moment_μB_per_formula_unit": 10.0, "magnetisation_T": 0.62, "site_moments_μB": {"Pu1": 4.23, "Pu2": 4.45, "N": -0.21, "I1": -0.04, "I2": -0.04, "I3": -0.04}, "with_spin_orbit": {"sizes_of_spin_moments_μB": {"Pu": {"from": 4.05, "to": 4.27}, "N": 0.2}, "net_spin_moment_μB_per_formula_unit": 9.71}, "without_it_on_the_same_k_points": {"sizes_of_spin_moments_μB": {"Pu": {"from": 4.23, "to": 4.45}, "N": 0.21}, "net_spin_moment_μB_per_formula_unit": 10.0}, "list_of_orders": [{"order": "parallel spins", "energy_meV_per_magnetic_atom": 0}, {"order": "spins opposed in none of the Pu1–Pu1 pairs at 3.43 Å, none of the Pu2–Pu2 pairs at 5.31 Å and all of the Pu1–Pu1 pairs at 6.41 Å", "energy_meV_per_magnetic_atom": 0.9}, {"order": "spins opposed in none of the Pu1–Pu1 pairs at 3.43 Å, all of the Pu2–Pu2 pairs at 5.31 Å and none of the Pu1–Pu1 pairs at 6.41 Å", "energy_meV_per_magnetic_atom": 1.6}, {"order": "spins opposed in all of the Pu1–Pu1 pairs at 3.43 Å, none of the Pu2–Pu2 pairs at 5.31 Å and all of the Pu1–Pu1 pairs at 6.41 Å", "energy_meV_per_magnetic_atom": 14.9}]}, "ground_state": {"method": "r²SCAN+rVV10", "program": "dft", "energy_above_hull_meV_per_atom": 0}, "notes_on_the_results": {"notes": ["By their coarse meshes of k-points, the list's energies can be several meV off.", "The magnetic order is undecided, since the lowest states are too close to rank with confidence. One of them has opposed spins and no net moment, and the values are for another.", "This is the lowest state found from 28 collinear starts. The list's distances and energies, per Pu, are from rougher runs with fewer k-points, on the structure relaxed from parallel spins. With the full k-points, and relaxed only where that promised a gain, the best other state lies 1.0 meV per Pu higher. The list leaves out further states, from +2.3 up."]}}